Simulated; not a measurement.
{"formula": "WMoO6", "space_group": "R3m", "property": "refractive index and optical absorption", "method": {"name": "r²SCAN by independent particles, moved to HSE06's gap, without excitons, local fields, phonons or spin–orbit coupling", "program": "dft", "known_error": "In our tests on 54 crystals with direct gaps over 1.2 eV, it missed the refractive index measured below the gap by 3% on average, while Abbe numbers were about a quarter too high, and absorption near the edge was often only half the measured."}, "notes": ["If p, d or f levels of W form a band edge, spin–orbit coupling mixes them, which can brighten a weak or forbidden transition, though not one that parity forbids, and can shrink the spread between polarisations.", "The onsets share the error of HSE06's gap. In our tests on 25 oxides of early transition metals to which it gave 2 to 4 eV, HSE06 missed the measured gap, mostly an edge of absorption, by 0.4 eV on average, and was usually too wide.", "Coordinates of k are in the reciprocal axes of the conventional cell.", "The remaining notes are on the crystal's structure and ground state.", "The gap in r²SCAN is typically 20 to 30% too narrow, by our tests."], "caution": "Some of these results are doubtful; see the notes after them.", "values": {"refractive_index_at_long_wavelengths": 2.28, "electronic_permittivity": 5.18, "refractive_index_at_589_nm": 2.38, "refractive_index_at_589_nm_by_polarisation": {"across c": 2.47, "along c": 2.19}, "birefringence_at_long_wavelengths": 0.241, "birefringence_at_589_nm": 0.276, "abbe_number": 16, "onset_of_direct_absorption_at_1_per_μm_eV": 4.02, "onset_above_band_gap_eV": 0.76, "onset_of_direct_absorption_at_10_per_μm_eV": 4.42, "direct_absorption_at_589_nm_per_μm": 0, "efficiency_of_an_ideal_solar_cell_0.5_μm_thick_by_direct_absorption_percent": 0.5}, "structure": {"cell": {"a": 5.403, "c": 13.37}, "sites": [["W", "3a", 0, 0, 0], ["Mo", "3a", 0, 0, 0.4995], ["O", "9b", 0.1656, 0.8344, 0.6045], ["O", "9b", 0.1663, 0.8337, 0.1048]], "relaxed_in": "r²SCAN", "starting_structure": "a calculated one from the Alexandria database"}, "ground_state": {"method": "r²SCAN", "program": "dft", "energy_above_hull_meV_per_atom": 23, "magnetic_order": "none"}, "notes_on_the_results": {"notes": ["Every transition is moved up by 0.91 eV, which makes the least direct gap 3.29 eV, as in HSE06. The band gap in HSE06 is 3.26 eV, and without phonons nothing is absorbed between the two.", "The transition across r²SCAN's least direct gap, at a point near k = (0, 0.12, 0.25), is forbidden or nearly so: its Kane energy 2|p|²/m is under 0.01 eV. The first transition at that point whose mean Kane energy is 1 eV or more lies 1.11 eV higher.", "Direct absorption that is under 1 per μm, but can still matter in a thick piece, begins at the least direct gap of 3.29 eV.", "Some polarisation reaches 1 per μm at 3.87 eV, and at 4.09 eV all of them do, a spread of 0.22 eV. By axis, it is first reached at 4.09 eV across c and 3.87 eV along c.", "Up to 10 eV, the mean ε₂, smoothed, has peaks of 11 at 5.4 eV, 12 at 6.3 eV and 4.3 at 9.6 eV.", "Spin–orbit coupling, which is left out, narrows the least direct gap by 0.08 eV, and may move the onsets by as much.", "The remaining notes are on the crystal's structure and ground state.", "Another structure of this formula, one from our own calculations in space group Pmn2_1, lies 19 meV per atom below the crystal."]}, "run_times": {"this_property": ["HSE06 single point with band energies (8 atoms, 108 k-points, bands at 2 k-points): 15 s on 16 vCPUs (AMD EPYC).", "r²SCAN single point with independent-particle optics, 2 runs (8 atoms, 5×5×5 k-mesh): 9 s (1 k-point for the optics, 23 empty bands) and 2.2 min (35 empty bands) on 4 vCPUs (AMD EPYC).", "Together these used 13 vCPU-minutes."]}}